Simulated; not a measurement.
{"formula": "Mg8Al", "space_group": "I4/mmm", "property": "electric field gradients and quadrupole couplings", "method": {"name": "r²SCAN", "program": "dft", "known_error": "In our tests on 74 crystals, 83 quadrupole couplings of various elements lay typically 10% from the measured ones, and within 25% four times in five, though small ones can be far off."}, "notes": ["The gradients are for atoms at rest. Vzz is the tensor's principal value of largest size. A coupling is the size of eQVzz/h, for the isotope's tabulated quadrupole moment Q (Stone, IAEA, INDC(NDS)-0833, 2021). A site's number counts its element's sites in the structure's order."], "caution": "Some of these results are doubtful; see the notes after them.", "structure": {"cell": {"a": 9.404, "c": 4.436}, "sites": [["Mg", "8h", 0.3379, 0.3379, 0], ["Mg", "8i", 0.3282, 0, 0], ["Al", "2a", 0, 0, 0]], "relaxed_in": "r²SCAN", "starting_structure": "a calculated one from the Alexandria database"}, "values": {"sites": {"Mg1": {"Vzz_1e21_V_per_m2": -0.05, "asymmetry": 0.19, "isotope": "25Mg", "quadrupole_coupling_size_MHz": 0.262, "highest_NQR_line_MHz": 0.078}, "Mg2": {"Vzz_1e21_V_per_m2": -0.04}, "Al": {"Vzz_1e21_V_per_m2": -0.5, "asymmetry": 0.0, "Vzz_axis": "along c", "isotope": "27Al", "quadrupole_coupling_size_MHz": 1.75, "highest_NQR_line_MHz": 0.526}}}, "ground_state": {"method": "r²SCAN", "program": "dft", "energy_above_hull_meV_per_atom": 21, "magnetic_order": "none"}, "notes_on_the_results": {"notes": ["By Löwdin's projections, Al's p orbital along the axis of Vzz holds 1.26 electrons, and the two across it 1.23 each on average. These counts move charge from anions to cations, so they compare only between sites with like neighbours, and to about 0.03 electron. In our tests an imbalance of under 0.2 electron followed the gradient poorly.", "At Mg1 and Mg2, a coarser mesh of k-points may change the gradient by up to a quarter, or by 0.04 × 10²¹ V/m² where it is small.", "At Mg2 the asymmetry comes out as 0.72, and 25Mg's coupling and highest NQR line as 0.176 and 0.049 MHz. Only Vzz is given as a value, and it shows only that the gradient is near zero, since in a metal so small a one may be mostly the k-mesh's noise."]}, "run_times": {"this_property": ["r²SCAN single point with electric field gradients (9 atoms, 2,187 k-points): 10 s on 16 vCPUs (AMD EPYC).", "r²SCAN single point with electric field gradients (9 atoms, 1,029 k-points): 16 s on 4 vCPUs (AMD EPYC).", "r²SCAN single point (9 atoms, 648 k-points): 18 s on 4 vCPUs (AMD EPYC).", "Together these used 4.9 vCPU-minutes."]}}